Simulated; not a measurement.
{"formula": "C10H6N2O4", "space_group": "P-1", "property": "point defect", "of": {"defect": "O vacancy", "site": ["O", "2i", 0.293, 0.4278, 0.9242]}, "method": {"name": "HSE06 supercell at one k-point, with the atoms held where r²SCAN+rVV10 left them after a search in PBEsol, and corrected for its size", "program": "VASP 6.6.1, with our DFT code for the band gap and the permittivities, and pydefect 0.10.1 for the correction", "known_error": "Seven anion vacancies' levels were 0.5 eV from measured ones on average."}, "notes": ["The remaining notes are on the crystal's structure and ground state.", "In a crystal of molecules, the gap in r²SCAN+rVV10 was typically 35 to 45% narrower than by G₀W₀ in our tests."], "caution": "Some of these results are doubtful; see the notes after them.", "structure": {"cell": {"a": 7.494, "b": 7.036, "c": 9.085, "alpha": 111.64, "beta": 104.01, "gamma": 91.12}, "sites": [["C", "2i", 0.0243, 0.192, 0.2433], ["C", "2i", 0.0602, 0.3358, 0.177], ["C", "2i", 0.0997, 0.2274, 0.4065], ["C", "2i", 0.1722, 0.5161, 0.2766], ["C", "2i", 0.2165, 0.4107, 0.5133], ["C", "2i", 0.2526, 0.5579, 0.4452], ["C", "2i", 0.3006, 0.468, 0.6851], ["C", "2i", 0.3696, 0.7424, 0.5438], ["C", "2i", 0.417, 0.6471, 0.7798], ["C", "2i", 0.4511, 0.7816, 0.7063], ["H", "2i", 0.0009, 0.6967, 0.952], ["H", "2i", 0.0692, 0.1127, 0.4519], ["H", "2i", 0.0653, 0.95, 0.8345], ["H", "2i", 0.2041, 0.6288, 0.2285], ["H", "2i", 0.3965, 0.8512, 0.4907], ["H", "2i", 0.4818, 0.6819, 0.908], ["O", "2i", 0.2071, 0.159, 0.6979], ["O", "2i", 0.293, 0.4278, 0.9242], ["O", "2i", 0.3349, 0.0112, 0.0551], ["O", "2i", 0.4021, 0.9061, 0.2556], ["N", "2i", 0.2648, 0.3424, 0.7747], ["N", "2i", 0.4203, 0.0322, 0.1943]], "relaxed_in": "r²SCAN+rVV10", "starting_structure": "a measured one from the Crystallography Open Database"}, "values": {"host_band_gap_eV": 2.84, "stable_charges": [1, 0], "transition_levels": [{"charges": "+1/0", "above_valence_band_eV": 0.38, "below_conduction_band_eV": 2.46}]}, "ground_state": {"method": "r²SCAN+rVV10", "program": "our DFT code", "energy_above_hull_meV_per_atom": 511, "magnetic_order": "none"}, "notes_on_the_results": {"notes": ["Charges from +2 to −2 were calculated, in a supercell of 88 atoms whose images lie 9.2 Å apart. There, at one mean-value k-point, away from Γ, VASP relaxed eleven defect structures with PBEsol, and then, with r²SCAN+rVV10, the best at each charge that the defect held. A relaxation stops, often at its first step in the second functional, once it is predicted to gain under 4 meV more in the first or 8 meV in the second, and that gain is counted. One that runs out of steps may have up to 50 meV left. The size correction (after Kumagai and Oba) uses a static permittivity of 2.7 to 4.7 by axis. Of three sites it is on the one that is lowest at a charge of 0, by 0.02 and 0.09 eV in PBEsol. Its other charges were started only there, and on another site its levels may differ. Of the four sites that O has, only three were calculated.", "VASP then ran HSE06 on two of the defect's structures and on the perfect cell, with the atoms held. Those are the states that were stable in r²SCAN or might become so, and the hybrid hasn't tested any other charge. The valence-band top is the perfect cell's highest level, moved by r²SCAN's step from its k-point to the true top, and the gap of 2.8 eV is HSE06's by our DFT code.", "As the Fermi level rises through the gap, the defect's charge goes from +1 to 0. (+1/0) lies 0.38 eV above the valence-band top and 2.46 eV below the conduction-band bottom. No negative state was found to be stable in the gap.", "Counting from the valence-band top, the study from r²SCAN+rVV10's energies, in the same gap, has (+1/0) at 0.46 eV.", "At a charge of 0, its nearest N (at first 1.23 Å away) moves about 0.05 Å inwards. At a charge of +1, with one unpaired electron and 86% of the atoms' spin on one O and one N, its nearest N (at first 1.23 Å away) moves about 0.1 Å outwards.", "At a charge of 0, HSE06 leaves a force of 0.9 eV/Å, net of any in the perfect cell, on an atom, so that state might gain up to some tenths of an eV by relaxing.", "HSE06 often makes so wide a gap too narrow, by a few tenths of an eV or, in the widest, by over 2 eV, so levels may lie further from one edge or both than is given, and one just inside the true gap may be missed.", "The remaining notes are on the crystal's structure and ground state.", "The crystal's relaxation moved far from the starting structure.", "Its volume ends 10% smaller and its cell's b ends 9% shorter than in the measured structure from which it began. The calculation leaves out thermal and zero-point expansion."]}, "run_times": {"this_property": ["Our DFT code, r²SCAN single point, 2 runs (44 atoms): 10 s (96 k-points) and 11 s (36 k-points) on 16 vCPUs (AMD EPYC).", "Our DFT code, r²SCAN single point with band energies, 3 runs (44 atoms): from 11 s (48 k-points, bands at 4 k-points) to 17 s (36 k-points, bands at 69 k-points) on 16 vCPUs, summing to 40 s.", "Our DFT code, HSE06 single point with band energies (44 atoms, 36 k-points, bands at 3 k-points): 4.1 min on 32 vCPUs (Intel Xeon).", "Our DFT code, r²SCAN DFPT Γ-point phonons, permittivity and Born charges with their ground state (44 atoms, 36 k-points, further k-points of its own for the field's response): 2.9 min on 16 vCPUs (Intel Xeon).", "pydefect, finite-size charge corrections, 11 runs: 2 to 4 s each on 4 vCPUs, summing to 27 s.", "Its runs, timed or not, include those on the perfect crystal, and the semilocal search for the defect's structures."]}}